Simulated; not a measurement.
{"fragment": "CHNH", "formula": "CH2N", "face": "C54-TiSi₂(131)", "about": "Part of a network of reactions for the thermal atomic layer deposition of TiSi2 on itself. The slab was cut from the crystal at rev-vdW-DF2's lattice (a = 4.805, b = 8.267, c = 8.541 Å), and is 7.5 Å thick, with its lowest 50% of atoms held and Si and Ti outermost. In rev-vdW-DF2 its surface energy is 10% above that of the lowest face that was tried, (111), at chemical potentials midway between those of the film's equilibria with its two neighbouring solids. In rev-vdW-DF2's tests of this slab with Cl, CO and an adatom, a finer k-mesh than the energies' moved an energy of adsorption by up to 0.01 eV (0.8%), a wider cell (where the site was the same) by 0.008 eV (0.5%), and more held layers by 0.01 eV (0.7%), where the percentages are of those energies' mean size. By rev-vdW-DF2's static energies this ending would take up more Si even at the film's Si-poor limit, so a lone fragment here binds to a face that would probably be partly covered. The film is taken to be this form of the crystal, though it may grow in another, or be amorphous.", "method": "Plane-wave PAW DFT. rev-vdW-DF2 made the structures and vibrations, from starts that learned potentials proposed, and r²SCAN+rVV10, optB88-vdW and RPBE are single points on those structures. optB88-vdW is close kin to rev-vdW-DF2, so their agreement shows little, and RPBE has no dispersion, so it binds large fragments too weakly. A star marks what is adsorbed. Each fragment is alone in its cell on a clean face, where a film that grows is crowded and rough. Energies are electronic, with no zero-point energy unless they say so. The slab is Ti24Si48, with its lowest 36 atoms held, in a cell of 1.11 nm² by 22.5 Å, with a dipole correction. Its k-mesh is 2×2 shifted for structures and 3×3 shifted for energies, which are extrapolated from a Gaussian smearing of 0.2 eV. Each energy had a search for lower electronic states. rev-vdW-DF2's also tested for a magnet, and the other methods have spin only where it found one. Free molecules and solids were relaxed in rev-vdW-DF2 too, in cells and meshes of their own, and each method has one cutoff for them and the slab. Atoms count as bonded within 1.22 times the sum of their covalent radii plus 0.1 Å, and hollows of different stacking aren't told apart. Wavenumbers are with the slab held still, so by the reduced mass the stretch of a bond to one of its atoms is too low, by up to about half where that atom is much the lighter.", "search": "The learned potential PET-MAD relaxed 40 starts, which were made by docking it at random sites. It then tried 16 changes to the lowest. Another learned potential relaxed 96 more starts. DFT relaxed 5 of the proposed structures.", "known_errors": ["Against 9 binding energies of H, O and small molecules on Ru, Rh and Ir, derived from measurements, the mean absolute error was 0.33 eV (29% of the mean size) in rev-vdW-DF2, 0.49 (43%) in r²SCAN+rVV10, 0.33 (29%) in optB88-vdW and 0.29 (25%) in RPBE. In rev-vdW-DF2, all of them were too strong. RPBE's error is mostly that of NH₃ and two alkanes, which it binds too weakly or not at all. In rev-vdW-DF2, 7 differences between them of over 0.2 eV (0.61 on average) were 25% off, and 100% had the right sign. So rev-vdW-DF2 missed our pass mark (0.2 eV and 25%, with differences under 50% off and 85% right in sign). Trends between faces are barely tested. No measured case had a halogen, a precursor or a large ligand, or was on Mo or a compound.", "A random 75 early fragments were searched again, about three times as hard and from another seed. In rev-vdW-DF2 that found a state over 0.1 eV lower (3% of a mean formation energy) in 6 of them, by at most 0.8 eV. The larger ones among them had had about 50 to 65 starts on PET-MAD, where later ones have 112."], "formation_energy_eV": {"reaction": "CH4(g) + NH3(g) → CHNH* + 2.5 H2(g)", "rev-vdW-DF2": 0.53, "r²SCAN+rVV10": 0.67, "optB88-vdW": 0.51, "RPBE": 1.34, "range": "0.83 eV, 109% of their mean size (0.16 eV without RPBE)", "signs": "agree"}, "in_rev-vdW-DF2": {"bonded": "C to 1 Si and 1 Ti; N to 1 Si and 1 Ti", "bonds_to_the_slab_Å": {"C1–Si(s)": [1.85], "C1–Ti(s)": [2.31], "N3–Si(s)": [1.84], "N3–Ti(s)": [2.27]}, "own_bonds_Å": {"C1–H2": 1.09, "C1–N3": 1.38, "N3–H4": 1.02}, "bader_charge_e": -1.51, "bader_charges_e": {"C1": -0.47, "H2": 0.05, "N3": -1.46, "H4": 0.38}, "work_function_eV": {"clean": 4.38, "with_it": 3.98}, "d_band_centre_of_the_bonded_atoms_when_clean_eV": 1.23, "largest_move_of_a_slab_atom_Å": 0.27, "wavenumbers_cm-1": "246 345 390 482 619 626 714 1100 1198 1303 3041 3379", "poses_and_their_eV_above_it_on_the_structures_mesh": [["C to 1 Si and 1 Ti; N to 1 Si and 1 Ti", 0.0], ["C to 1 Si and 1 Ti; N to 2 Ti", 0.07], ["C to 1 Si and 1 Ti; N to 1 Si and 1 Ti", 0.12], ["C to 1 Si and 2 Ti; H to 1 Ti; N to 1 Ti", 0.2], ["C to 2 Si and 1 Ti; N to 1 Si and 1 Ti", 0.4]], "structure_Å": "C1 0.00 0.00 1.28; H2 0.69 0.30 2.08; N3 -1.27 0.55 1.31; H4 -1.48 1.22 2.05; Ti(s) -0.26 1.35 -0.57; Si(s) 0.40 -1.27 0.00; Si(s) -2.51 0.10 0.03"}, "run_times": ["a search for a fragment's poses with the learned potential PET-MAD (76 atoms): 193 s on 16 vCPUs (Intel Xeon).", "relaxations with a learned potential, and not DFT (76 atoms): 13 s on one shared H100.", "rev-vdW-DF2 relaxation of a slab, 6 runs (72 to 76 atoms): 31 to 117 s each on 16 vCPUs (AMD EPYC, Intel Xeon).", "rev-vdW-DF2 single point on a slab, with a search for lower electronic states, 4 runs (72 to 76 atoms): 17 to 180 s each on 16 vCPUs (AMD EPYC, Intel Xeon).", "r²SCAN+rVV10 single point on a slab, with a search for lower electronic states, 2 runs (72 to 76 atoms): 97 to 132 s each on 16 vCPUs (AMD EPYC, Intel Xeon).", "optB88-vdW single point on a slab, with a search for lower electronic states, 2 runs (72 to 76 atoms): 41 to 139 s each on 16 vCPUs (AMD EPYC, Intel Xeon).", "RPBE single point on a slab, with a search for lower electronic states, 2 runs (72 to 76 atoms): 21 to 38 s each on 16 vCPUs (AMD EPYC, Intel Xeon).", "rev-vdW-DF2 force constants of an adsorbate by finite differences in the DFT code (76 atoms): 883 s on 16 vCPUs (Intel Xeon)."]}